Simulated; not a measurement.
{"formula": "Hf2AuZn6", "space_group": "P-3m1", "property": "plasma frequency and Fermi velocity", "method": {"name": "r²SCAN", "program": "The DFT code and BoltzTraP2 26.3.1", "known_error": "In our tests on 28 metals, its plasma frequencies missed the measured ones by 13% in the median and were mostly too high, most of all in the magnets Fe and FeSn, at 1.7 and 2.6 times the measured."}, "notes": ["BoltzTraP2 interpolated the bands from 465 irreducible k-points. The sums over the Fermi surface are at 300 K, without spin–orbit coupling. The plasma frequency is Drude's, unscreened. All electrons are taken to have one mean free path λ, which isn't calculated. Correlations that make electrons heavier are left out."], "values": {"plasma_frequency_eV": 4.37, "rms_fermi_velocity_1e5_m_per_s": 4.77, "resistivity_times_mean_free_path_1e-16_ohm_m2": 13.1, "lowest_plasma_frequency_eV": 4.27, "highest_plasma_frequency_eV": 4.55, "resistivity_times_mean_free_path_along_best_axis_1e-16_ohm_m2": 12.1, "resistivity_times_mean_free_path_along_worst_axis_1e-16_ohm_m2": 13.6}, "structure": {"cell": {"a": 5.39, "c": 5.752}, "sites": [["Hf", "2d", "1/3", "2/3", 0.1187], ["Au", "1a", 0, 0, 0], ["Zn", "6i", 0.1788, 0.8212, 0.6654]], "relaxed_in": "r²SCAN", "starting_structure": "a calculated one from the Alexandria database"}, "ground_state": {"method": "r²SCAN", "program": "dft", "energy_above_hull_meV_per_atom": 84, "magnetic_order": "none"}, "notes_on_the_results": {"notes": ["The plasma frequency is 4.27 eV in the ab plane and 4.55 along c, with a root mean square of 4.37. On their own k-mesh, these sums have 0.52 states per eV and atom at the Fermi level.", "The resistivity times λ is 13.6 × 10⁻¹⁶ Ω m² in the ab plane and 12.1 along c, with a harmonic mean of 13.1."]}, "run_times": {"this_property": ["r²SCAN single point with band energies (9 atoms, 448 k-points, bands at 72 k-points): 39 s on 4 vCPUs (Intel Xeon).", "r²SCAN single point with band energies, 4 runs (9 atoms, 448 k-points): from 7 s (bands at 162 k-points) to 21 s (bands at 465 k-points) on 16 vCPUs, summing to 51 s.", "BoltzTraP2, band interpolation and Boltzmann transport, 3 runs (9 atoms, 7 bands): from 7 s (72 irreducible k-points) to 10 s (465 irreducible k-points) on 4 vCPUs (Intel Xeon), summing to 24 s.", "Together these used 18 vCPU-minutes."]}}